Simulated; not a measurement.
{"formula": "CsHgGeSe3", "space_group": "C2/m", "property": "refractive index and optical absorption", "method": {"name": "r²SCAN+rVV10 by independent particles, moved to HSE06's gap, without excitons, local fields, phonons or spin–orbit coupling", "program": "dft", "known_error": "In our tests on 54 crystals with direct gaps over 1.2 eV, it missed the refractive index measured below the gap by 3% on average, while Abbe numbers were about a quarter too high, and absorption near the edge was often only half the measured."}, "notes": ["If p, d or f levels of Hg form a band edge, spin–orbit coupling mixes them, which can brighten a weak or forbidden transition, though not one that parity forbids, and can shrink the spread between polarisations.", "The onsets share the error of HSE06's gap. In our tests on 150 semiconductors to which it gave 1 to 4 eV, HSE06 missed the measured gap by 0.3 eV on average, and was up to about 1 eV too narrow in ionic ones.", "Coordinates of k are in the reciprocal axes of the conventional cell.", "The remaining notes are on the crystal's structure and ground state.", "The gap in r²SCAN+rVV10 is typically 20 to 30% too narrow, by our tests."], "structure": {"cell": {"a": 12.813, "b": 7.659, "c": 8.173, "beta": 106.6}, "sites": [["Cs", "4i", 0.1666, 0, 0.7245], ["Hg", "4g", 0, 0.2596, 0], ["Ge", "4i", 0.4963, 0, 0.6479], ["Se", "4i", 0.3386, 0, 0.1425], ["Se", "8j", 0.1, 0.2427, 0.313]], "relaxed_in": "r²SCAN+rVV10", "starting_structure": "a calculated one from the Alexandria database"}, "values": {"refractive_index_at_long_wavelengths": 2.4, "electronic_permittivity": 5.74, "refractive_index_at_589_nm": 2.6, "refractive_index_at_589_nm_by_polarisation": {"along b": 2.48, "along a": 2.48, "perpendicular to the ab plane": 2.84}, "birefringence_at_long_wavelengths": 0.303, "birefringence_at_589_nm": 0.359, "abbe_number": null, "onset_of_direct_absorption_at_1_per_μm_eV": 2.49, "onset_above_band_gap_eV": 0.34, "onset_of_direct_absorption_at_10_per_μm_eV": 3.01, "direct_absorption_at_589_nm_per_μm": 0, "efficiency_of_an_ideal_solar_cell_0.5_μm_thick_by_direct_absorption_percent": 11.2}, "ground_state": {"method": "r²SCAN+rVV10", "program": "dft", "energy_above_hull_meV_per_atom": 39, "magnetic_order": "none"}, "notes_on_the_results": {"notes": ["Every transition is moved up by 0.59 eV, which makes the least direct gap 2.37 eV, as in HSE06. The band gap in HSE06 is 2.14 eV, and without phonons nothing is absorbed between the two.", "The transition across r²SCAN+rVV10's least direct gap, at a point near k = (0.2, 0, −0.21), is weak: its Kane energy 2|p|²/m is 0.12 eV, as a mean over polarisations. The first transition at that point whose mean Kane energy is 1 eV or more lies 1.12 eV higher.", "Some polarisation reaches 1 per μm at 2.43 eV, and at 2.71 eV all of them do, a spread of 0.29 eV. The first polarisation lies along b and the last at 43° from a, 90° apart.", "Up to 9 eV, the mean ε₂, smoothed by 0.1 eV, has a peak of 9.4 at 5.2 eV.", "The mean index rises by 0.2759 from 656 to 486 nm, for an Abbe number of 5.8, which doesn't count, since the crystal absorbs at or near those wavelengths.", "Sunlight (AM1.5G) offers 11.6 mA/cm² above the band gap of 2.14 eV, of which a film 500 nm thick on a mirror, with no reflection at its front, absorbs 6.7 by direct transitions. With only the radiative loss of a perfect absorber with that gap, a film's efficiency would be 11.2%.", "Spin–orbit coupling, which is left out, narrows the band gap by 0.05 eV, but hardly changes the least direct one."]}, "run_times": {"this_property": ["HSE06 single point with band energies (12 atoms, 3×3×3 k-mesh, bands at 7 k-points): 41 s on 16 vCPUs (Intel Xeon).", "r²SCAN+rVV10 single point with independent-particle optics (12 atoms, 48 k-points, 158 bands, k·p interpolation between the k-points): 2.3 min on 4 vCPUs (Intel Xeon).", "r²SCAN+rVV10 single point with independent-particle optics (12 atoms, 48 k-points, 1 k-point for the optics, 24 empty bands): 63 s on 4 vCPUs (Intel Xeon).", "Together these used 24 vCPU-minutes."]}}